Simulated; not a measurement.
{"formula": "Li3NiCoMnO6", "space_group": "C2", "property": "the electronic and static permittivities, Born charges and optical vibrations at Γ", "method": {"name": "the dielectric response, starting from the crystal as relaxed in PBE+U (U = 6.2 eV on Ni, 3.32 eV on Co and 3.9 eV on Mn)", "program": "our DFT code", "run_in": "PBE+U", "as_run": ["Our DFT code calculated the response to a field and the vibrations at Γ by perturbation theory in PBE+U, for the relaxed crystal, in its magnetic order."], "by_quantity": ["birefringence: PBE+U, of the electrons alone, at long wavelengths; in size", "refractive index: PBE+U, of the electrons alone, at long wavelengths"], "in_general": "Perturbation theory gives the electronic permittivity and, except in most magnets, the Born charges. Where it can't take the ground state's functional, another stands in. Harmonic vibrations give the ions' part. Against measurements, r²SCAN's electronic permittivity was typically 5% off (HSE06's 2%), at worst 31% high or 66% low, and the top frequency 3%. Across 120 crystals, r²SCAN's static permittivity was typically 4% off below 20, and 21% above. Our DFT code gives the electrons' response and force constants. A repeat uses VASP. Our own scripts take slopes where runs give only forces or Berry phases, impose symmetry and sum rules, find the modes, and apply Gonze and Lee's formulas.", "caveats": ["The real crystal has Ni, Co and Mn mixed on one site. This is an ordered model of it."]}, "notes": ["Our DFT code calculated the response to a field and the vibrations at Γ by perturbation theory in PBE+U, for the relaxed crystal, in its magnetic order."], "structure": {"cell": {"a": 5.024, "b": 8.702, "c": 5.075, "beta": 109.35}, "sites": [["Li", "2a", 0, 0, 0], ["Li", "2a", 0, 0.3356, 0], ["Li", "2a", 0, 0.6727, 0], ["Ni", "2b", 0, 0.1684, 0.5], ["Co", "2b", 0, 0.8352, 0.5], ["Mn", "2b", 0, 0.5019, 0.5], ["O", "4c", 0.2216, 0.6674, 0.7265], ["O", "4c", 0.2472, 0.4919, 0.2771], ["O", "4c", 0.2501, 0.3459, 0.7237]], "relaxed_in": "PBE+U (U = 6.2 eV on Ni, 3.32 eV on Co and 3.9 eV on Mn)", "starting_structure": "a calculated one from the Materials Project"}, "values": {"electronic_permittivity": 5.62, "static_permittivity": 18.1, "refractive_index": 2.37, "birefringence": 0.511, "lowest_optical_vibration_at_Γ_in_cm⁻¹": 175, "highest_vibration_at_Γ_without_the_longitudinal_shift_in_cm⁻¹": 562, "highest_vibration_at_Γ_with_the_longitudinal_shift_in_cm⁻¹": 641}, "notes_on_the_results": {"notes": ["Electronic permittivity ε∞, with the ions held: 6.36 along b, and from 4.08 to 6.41 in the plane of a and c, with a mean of 5.62. Well below the gap and above the vibrations, the mean gives a refractive index of 2.370, and the birefringence is 0.511.", "Born charges in e, as means over directions, with their range over an element's sites: Li +1.32 to +1.33, Ni +1.97, Co +2.07, Mn +3.46, O −1.94 to −1.89.", "Static permittivity, with the ions free and the cell held: 19.6 along b, and from 12.8 to 21.8 in the plane of a and c, with a mean of 18.1. Of the 12.4 that the ions add to the mean, 2.41 comes from the vibration at 199 cm⁻¹ (kinetic energy 92% Li), 2.09 from that at 175 cm⁻¹ (49% Li and 32% Ni) and 1.67 from that at 187 cm⁻¹ (49% Li and 30% Ni). The polar vibrations' mean frequency, weighted by what each adds and taken over inverse squares, is 237 cm⁻¹.", "Optical vibrations at Γ, without the longitudinal shift, run from 175 to 562 cm⁻¹, and number 33. The lowest one's kinetic energy is 49% Li and 32% Ni, and the highest one's 45% O, 23% Mn, 18% Co and 12% Li. With the field that a long polar wave brings, the highest frequency in any direction is 641 cm⁻¹, and that vibration's kinetic energy is 65% O and 18% Mn."]}, "run_times": {"this_calculation": ["Our DFT code, PBE+U DFPT Γ-point phonons, permittivity and Born charges with their ground state (24 atoms, 75 k-points, 144-point k-mesh for the field's response in a reduced basis, spin-polarised): 38 min on 16 vCPUs (AMD EPYC)."]}}